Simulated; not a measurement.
{"formula": "Sb2TeS2", "space_group": "C2/m", "property": "relaxed structure and formation energy", "method": {"name": "r²SCAN+rVV10", "program": "dft", "known_error": "On crystals of molecules or chains in our tests, it missed measured formation enthalpies by 0.07 eV per atom and volumes by 3% on average. Its competing phases and elements may have used one too. Put on one zero, their energies agreed within 0.13 meV per atom in nine of ten, but about one magnetic run in fifty ended in another state."}, "notes": ["The values with spin–orbit coupling rest on a further run, with no atom moved. All the others leave it out.", "The hull is built from a list of measured and predicted phases of these elements, in the same method. Most of those were relaxed by a learned potential and then loosely by DFT, which in a few left the potential's cell as it was.", "A label such as Sb1 counts that element's sites, in the structure's order.", "The formation energy is relative to rhombohedral Sb, trigonal Te and orthorhombic S₈.", "Without spin–orbit coupling, a narrow gap in r²SCAN+rVV10 of a compound of Sb, Te, Hg or Tl can be too wide as well as too narrow.", "With spin–orbit coupling a gap in r²SCAN+rVV10 is usually too narrow, so it needn't be nearer the real one than the gap without."], "caution": "Some of these results are doubtful; see the notes after them.", "structure": {"cell": {"a": 20.383, "b": 3.92, "c": 8.833, "beta": 121.27}, "sites": [["Sb", "4i", 0.1386, 0, 0.3839], ["Sb", "4i", 0.3423, 0, 0.1831], ["Te", "4i", 0.2728, 0, 0.7183], ["S", "4i", 0.0875, 0, 0.8503], ["S", "4i", 0.4202, 0, 0.5122]], "relaxed_in": "r²SCAN+rVV10", "before_relaxation": {"source": "a calculated one from the Alexandria database", "space_group": "C2/m", "cell": {"a": 21.234, "b": 3.958, "c": 9.068, "beta": 110.1}, "sites": [["Sb", "4i", 0.1541, 0, 0.4446], ["Sb", "4i", 0.3324, 0, 0.1463], ["Te", "4i", 0.2723, 0, 0.71], ["S", "4i", 0.106, 0, 0.918], ["S", "4i", 0.4015, 0, 0.4329]]}}, "values": {"formation_energy_eV_per_atom": -0.14, "energy_above_hull_meV_per_atom": 115, "cohesive_energy_eV_per_atom": 2.99, "band_gap_eV": 0.62, "gap_is_direct": false, "least_direct_gap_eV": 0.64, "density_g_per_cm3": 4.79, "volume_Å3_per_atom": 30.17, "magnetic_order": "none", "formation_energy_with_spin_orbit_eV_per_atom": -0.13, "band_gap_with_spin_orbit_eV": 0.48, "least_direct_gap_with_spin_orbit_eV": 0.52, "dimensions_of_bonding": 1, "is_polar": false, "nearest_neighbours_Å": {"Sb–S": 2.49, "Sb–Te": 2.8}, "neighbours": {"Sb1": "2 S at 2.69 Å and 3 Te (1 at 2.80 and 2 at 3.10 Å) [SbS₂Te₃ square pyramid]", "Sb2": "3 S (1 at 2.49 and 2 at 2.53 Å) and 3 Te (2 at 3.50 and 1 at 3.58 Å) [SbS₃ trigonal pyramid]", "Te": "6 Sb (3 at 2.80 to 3.10 and 3 at 3.50 to 3.58 Å)", "S1": "2 Sb at 2.53 Å (101° apart)", "S2": "3 Sb (1 at 2.49 and 2 at 2.69 Å)"}, "shortest_distances_of_other_pairs_Å": {"Sb–Sb": 3.92}, "lowest_mixture_of_other_formulas": [{"formula": "Sb2S3", "space_group": "Pnma", "share_of_atoms": 0.667, "formation_energy_eV_per_atom": -0.319, "structure_is_from": "the Materials Project"}, {"formula": "Sb2Te3", "space_group": "R-3m", "share_of_atoms": 0.333, "formation_energy_eV_per_atom": -0.128, "structure_is_from": "the Materials Project"}], "energy_above_that_mixture_meV_per_atom": 115}, "notes_on_the_results": {"notes": ["DFT reaches this structure both by itself and after a learned potential has taken the relaxation's first steps. No distortion of lower symmetry was looked for, except any that an order of spins or orbitals brings, so the crystal may be unstable against one.", "With a gap as narrow as this crystal's, r²SCAN+rVV10 can put the wrong valley lowest, as it does in Ge.", "The crystal's relaxation moved far from the starting structure.", "Through its 3 Te and 2 S, Sb1 shares edges with 7 Sb, and corners with 5 Sb (Sb–Te–Sb 113 to 174°). Through its 3 Te and 3 S, Sb2 shares edges with 7 Sb, and corners with 5 Sb (Sb–Te–Sb 113 to 174°).", "The strongest bonds, judged by their lengths, form chains, and the shortest contact between those is S–S at 3.37 Å.", "Another structure of this formula, one built by analogy with a form of Sb₂TeSe₂, in space group R3m, whose strongest bonds, judged by their lengths, form layers, lies 72 meV per atom below the crystal. That structure has a formation energy of −0.212 eV per atom and 26.8 Å³ per atom, and is listed with 5 atoms in its primitive cell. On its own mesh of k-points, that structure's gap is 0.9 eV in r²SCAN+rVV10 (a full calculation, which looks between those k-points, may find it up to 1 eV narrower, or closed).", "No moments survive from a start with parallel spins.", "The band gap is indirect, from the zone-boundary point k = (1, 0, −0.5) to a point near k = (0.34, 0, 0.31). The least direct gap lies at a point near k = (0.27, 0, 0.37). Here k is in the reciprocal axes of the conventional cell."]}, "run_times": {"relaxation_and_ground_state": ["The learned potential PET-MAD, first guess at the structure, which DFT may not use (10 atoms): 12 s on 4 vCPUs (Intel Xeon).", "r²SCAN+rVV10 single point, 3 runs (10 atoms): from 8 s (60 k-points) to 14 s (36 k-points, spin-polarised) on 4 vCPUs (AMD EPYC), summing to 36 s.", "r²SCAN+rVV10 relaxation, 5 runs (10 atoms): from 7 s (36 k-points, 2 steps) to 21 s (64 k-points, 11 steps) on 16 vCPUs (AMD EPYC), summing to 70 s.", "r²SCAN+rVV10 single point with band energies, 3 runs (10 atoms, 80 k-points): from 9 s (bands at 57 k-points) to 18 s (bands at 147 k-points) on 16 vCPUs (AMD EPYC), summing to 38 s.", "r²SCAN+rVV10+SOC single point with band energies, 2 runs (10 atoms, 60 k-points): 14 s (bands at 12 k-points) and 14 s (with a search for the band edges over many further k-points) on 16 vCPUs (AMD EPYC).", "Together these used 39 vCPU-minutes."]}}